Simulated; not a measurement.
{"formula": "Tl2SeO4", "space_group": "Pnma", "property": "Raman spectrum", "method": {"name": "harmonic modes at Γ, from force constants, Born charges and Raman tensors by perturbation theory in r²SCAN, with Placzek's formula for a powder's areas at 532 nm and 300 K, off resonance", "program": "The DFT code, with our own scripts for the modes, their symmetries and their areas", "known_error": "In our tests on 40 insulators, half of 110 measured Raman lines were met within 1.4%, and nine in ten within 7%; the line of largest area was the one that is measured strongest in 8 of 10 crystals (whose spectra we took from memory), and no efficiency was set against a measured one."}, "notes": ["Strongest means of largest area. Widths aren't calculated, and a narrow line may stand taller.", "Only a few kinds of bond are examined in naming a mode's motion, so it may also stretch others.", "The vibrations are calculated without spin–orbit coupling, which can shift them with such heavy atoms.", "The remaining notes are on the crystal's structure and ground state.", "The gap in r²SCAN is typically 20 to 30% too narrow, by our tests.", "With spin–orbit coupling a gap in r²SCAN is usually too narrow, so it needn't be nearer the real one than the gap without."], "caution": "Some of these results are doubtful; see the notes after them.", "values": {"lines_allowed_by_symmetry": 42, "strongest_line_cm-1": 818, "strongest_line_percent_of_area": 36, "strongest_line_efficiency_1e-9_per_cm_per_sr": 420, "total_efficiency_1e-9_per_cm_per_sr": 1200, "lines": [{"frequency_cm-1": 15, "symmetry": "Ag", "area_percent_of_strongest": null, "kinetic_energy_and_motion": "Tl 74%, O 20%"}, {"frequency_cm-1": 16, "symmetry": "B2g", "area_percent_of_strongest": null, "kinetic_energy_and_motion": "Tl 83%"}, {"frequency_cm-1": 24, "symmetry": "B1g", "area_percent_of_strongest": null, "kinetic_energy_and_motion": "Tl 95%"}, {"frequency_cm-1": 24, "symmetry": "B3g", "area_percent_of_strongest": null, "kinetic_energy_and_motion": "Tl 93%"}, {"frequency_cm-1": 27, "symmetry": "Ag", "area_percent_of_strongest": null, "kinetic_energy_and_motion": "Tl 82%"}, {"frequency_cm-1": 34, "symmetry": "B1g", "area_percent_of_strongest": null, "kinetic_energy_and_motion": "Tl 72%, Se 15%"}, {"frequency_cm-1": 35, "symmetry": "Ag", "area_percent_of_strongest": null, "kinetic_energy_and_motion": "Tl 89%"}, {"frequency_cm-1": 39, "symmetry": "B3g", "area_percent_of_strongest": null, "kinetic_energy_and_motion": "Tl 88%"}, {"frequency_cm-1": 41, "symmetry": "B2g", "area_percent_of_strongest": null, "kinetic_energy_and_motion": "Tl 76%"}, {"frequency_cm-1": 47, "symmetry": "Ag", "area_percent_of_strongest": null, "kinetic_energy_and_motion": "Tl 82%"}, {"frequency_cm-1": 53, "symmetry": "B2g", "area_percent_of_strongest": 3, "kinetic_energy_and_motion": "Tl 86%"}, {"frequency_cm-1": 58, "symmetry": "Ag", "area_percent_of_strongest": 3, "kinetic_energy_and_motion": "O 48%, Tl 37%"}, {"frequency_cm-1": 64, "symmetry": "B2g", "area_percent_of_strongest": "<1", "kinetic_energy_and_motion": "Tl 80%"}, {"frequency_cm-1": 69, "symmetry": "B3g", "area_percent_of_strongest": 2, "kinetic_energy_and_motion": "O 59%, Se 30%; shifts SeO₄ groups"}, {"frequency_cm-1": 69, "symmetry": "B1g", "area_percent_of_strongest": 4, "kinetic_energy_and_motion": "O 47%, Se 31%, Tl 22%; shifts SeO₄ groups"}, {"frequency_cm-1": 74, "symmetry": "Ag", "area_percent_of_strongest": 1, "kinetic_energy_and_motion": "Se 45%, O 42%; shifts SeO₄ groups"}, {"frequency_cm-1": 74, "symmetry": "B2g", "area_percent_of_strongest": 3, "kinetic_energy_and_motion": "Tl 41%, Se 30%, O 29%; shifts SeO₄ groups"}, {"frequency_cm-1": 78, "symmetry": "B1g", "area_percent_of_strongest": 6, "kinetic_energy_and_motion": "O 96%; turns SeO₄ groups"}, {"frequency_cm-1": 79, "symmetry": "B2g", "area_percent_of_strongest": 11, "kinetic_energy_and_motion": "O 53%, Tl 24%, Se 23%"}, {"frequency_cm-1": 84, "symmetry": "B3g", "area_percent_of_strongest": 9, "kinetic_energy_and_motion": "O 89%; turns SeO₄ groups"}, {"frequency_cm-1": 88, "symmetry": "B3g", "area_percent_of_strongest": 2, "kinetic_energy_and_motion": "O 88%; turns SeO₄ groups"}, {"frequency_cm-1": 97, "symmetry": "Ag", "area_percent_of_strongest": 5, "kinetic_energy_and_motion": "O 59%, Tl 22%, Se 19%"}, {"frequency_cm-1": 97, "symmetry": "B1g", "area_percent_of_strongest": 8, "kinetic_energy_and_motion": "O 90%; turns SeO₄ groups"}, {"frequency_cm-1": 116, "symmetry": "B2g", "area_percent_of_strongest": 1, "kinetic_energy_and_motion": "O 58%, Se 32%"}, {"frequency_cm-1": 299, "symmetry": "Ag", "area_percent_of_strongest": 6, "kinetic_energy_and_motion": "O 99%; bends SeO₄ groups"}, {"frequency_cm-1": 304, "symmetry": "B2g", "area_percent_of_strongest": 13, "kinetic_energy_and_motion": "O 99%; bends SeO₄ groups"}, {"frequency_cm-1": 308, "symmetry": "B3g", "area_percent_of_strongest": 10, "kinetic_energy_and_motion": "O 100%; bends SeO₄ groups"}, {"frequency_cm-1": 311, "symmetry": "B1g", "area_percent_of_strongest": 5, "kinetic_energy_and_motion": "O 100%; bends SeO₄ groups"}, {"frequency_cm-1": 378, "symmetry": "Ag", "area_percent_of_strongest": 3, "kinetic_energy_and_motion": "O 76%, Se 24%; bends SeO₄ groups"}, {"frequency_cm-1": 381, "symmetry": "B3g", "area_percent_of_strongest": 4, "kinetic_energy_and_motion": "O 73%, Se 27%; bends SeO₄ groups"}, {"frequency_cm-1": 381, "symmetry": "B1g", "area_percent_of_strongest": 2, "kinetic_energy_and_motion": "O 72%, Se 27%; bends SeO₄ groups"}, {"frequency_cm-1": 384, "symmetry": "B2g", "area_percent_of_strongest": 2, "kinetic_energy_and_motion": "O 78%, Se 22%; bends SeO₄ groups"}, {"frequency_cm-1": 400, "symmetry": "Ag", "area_percent_of_strongest": 1, "kinetic_energy_and_motion": "O 75%, Se 24%; bends SeO₄ groups"}, {"frequency_cm-1": 416, "symmetry": "B2g", "area_percent_of_strongest": "<1", "kinetic_energy_and_motion": "O 79%, Se 21%; bends SeO₄ groups"}, {"frequency_cm-1": 804, "symmetry": "B2g", "area_percent_of_strongest": "<1", "kinetic_energy_and_motion": "O 80%, Se 20%; stretches Se–O antisymmetrically"}, {"frequency_cm-1": 813, "symmetry": "Ag", "area_percent_of_strongest": 47, "kinetic_energy_and_motion": "O 86%; stretches Se–O"}, {"frequency_cm-1": 818, "symmetry": "B2g", "area_percent_of_strongest": 1, "kinetic_energy_and_motion": "O 98%; stretches Se–O symmetrically"}, {"frequency_cm-1": 818, "symmetry": "Ag", "area_percent_of_strongest": 100, "kinetic_energy_and_motion": "O 92%; stretches Se–O"}, {"frequency_cm-1": 819, "symmetry": "B1g", "area_percent_of_strongest": 5, "kinetic_energy_and_motion": "O 78%, Se 22%; stretches Se–O antisymmetrically"}, {"frequency_cm-1": 826, "symmetry": "B3g", "area_percent_of_strongest": 4, "kinetic_energy_and_motion": "O 78%, Se 22%; stretches Se–O antisymmetrically"}, {"frequency_cm-1": 843, "symmetry": "Ag", "area_percent_of_strongest": 21, "kinetic_energy_and_motion": "O 79%, Se 21%; stretches Se–O antisymmetrically"}, {"frequency_cm-1": 848, "symmetry": "B2g", "area_percent_of_strongest": "<1", "kinetic_energy_and_motion": "O 78%, Se 22%; stretches Se–O antisymmetrically"}], "optical_modes_by_where_symmetry_allows_them": {"Raman": "13Ag + 8B1g + 13B2g + 8B3g", "infrared": "12B1u + 7B2u + 12B3u", "neither Raman nor infrared": "8Au"}, "mean_electronic_permittivity": 3.78}, "structure": {"cell": {"a": 8.008, "b": 5.874, "c": 11.257}, "sites": [["Tl", "4c", 0.0153, 0.25, 0.2226], ["Tl", "4c", 0.3252, 0.25, 0.9186], ["Se", "4c", 0.2933, 0.25, 0.5712], ["O", "4c", 0.2537, 0.25, 0.4265], ["O", "4c", 0.4953, 0.25, 0.5982], ["O", "8d", 0.2077, 0.0176, 0.6277]], "relaxed_in": "r²SCAN", "starting_structure": "a measured one from the Crystallography Open Database"}, "ground_state": {"method": "r²SCAN", "program": "dft", "energy_above_hull_meV_per_atom": 0, "magnetic_order": "none"}, "notes_on_the_results": {"notes": ["Its lines under 50 cm⁻¹ aren't counted among the strongest, in the shares or in the efficiencies. They lie close to the laser's own line, and their areas go nearly as the inverse square of an unsure frequency. As calculated, and in percent of the strongest line above 50 cm⁻¹, those areas are 63 at 15, 22 at 16, 23 at 24, 13 at 24, 32 at 27, 11 at 34, 4 at 35, 2 at 39, 4 at 41 and 14 at 47 cm⁻¹.", "In the vibration at 818 cm⁻¹, with the largest move of an atom taken as 0.1 Å, the first-order changes of length include −0.01 to +0.11 Å for Se–O (1.65 to 1.66 Å long).", "For the three strongest lines above 50 cm⁻¹, the sites with at least 15% of the kinetic energy are: O3 (83%) in the Ag line at 818 cm⁻¹; O1 (81%) in the Ag line at 813 cm⁻¹; O2 (70%) and Se (21%) in the Ag line at 843 cm⁻¹. An element's sites are numbered in the structure's order.", "The lowest frequency is too near zero to tell whether the crystal would distort, since for such a vibration a real one under 20 cm⁻¹ can't be told from an imaginary one.", "A separate calculation of its harmonic spectrum, by frozen waves, found no imaginary mode at its own wavevectors.", "The remaining notes are on the crystal's structure and ground state.", "The ground state's band edges weren't searched for again with spin–orbit coupling, so its gap with that may be too wide."]}, "run_times": {"this_property": ["r²SCAN DFPT Γ-point phonons, permittivity and Born charges with their ground state (28 atoms, 16 k-points, further k-points of its own for the field's response): 77 s on 16 vCPUs (AMD EPYC).", "r²SCAN DFPT Raman tensors and χ⁽²⁾ with their ground state (28 atoms, 12 k-points, 24-point k-mesh for the density and further k-points of its own for the field's response): 3.2 min on 16 vCPUs (AMD EPYC).", "Together these used 72 vCPU-minutes."]}}